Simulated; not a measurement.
{"formula": "MgSiAsP", "space_group": "Cc", "property": "orbital make-up of the electronic states", "method": {"name": "r²SCAN, with Löwdin's projections of the states", "program": "our DFT code", "known_error": "In our tests on 61 crystals, our DFT code and VASP agreed within 0.05 eV on a centre and 1 point on a share nine times in ten, but another choice of orbitals often changes a share by 10 to 60% of itself, and typically moves a centre by 0.1 eV, or by 0.3 for an early metal's d and 0.7 for a metal's p."}, "notes": ["Our DFT code projects the states on free atoms' orbitals, made orthogonal by Löwdin's method, and our own script averages over energy, so counts and shares are approximate.", "A shell's centre is the mean energy of the middle 80% of its filled states, over all its element's atoms, and its marks are the means around their 10% and 90% points. Its count includes its share of the bonds, so a formally empty shell has one too.", "Energies are from the valence-band top, and states are counted down to −17 eV. A shell may have gaps between its marks, so its centre is a mean and needn't be a level. Weight in a distant band can pull a mark far out, and the centre too.", "The shares of the highest filled and the lowest empty state are means over any states that are degenerate with them. Those within 0.3 eV can differ, since a flatter band nearby can outweigh that state.", "The remaining notes are on the crystal's structure and ground state.", "The gap in r²SCAN is typically 20 to 30% too narrow, by our tests."], "caution": "Some of these results are doubtful; see the notes after them.", "values": {"filled_shells": {"Si 3p": {"electrons_per_atom": 2.4, "centre_eV": null, "lower_mark_eV": null, "upper_mark_eV": -1.8}, "As 4s": {"electrons_per_atom": 1.6, "centre_eV": -10.38, "lower_mark_eV": -12.3, "upper_mark_eV": -5.0}, "As 4p": {"electrons_per_atom": 4.1, "centre_eV": -2.19, "lower_mark_eV": -5.4, "upper_mark_eV": -0.5}, "P 3p": {"electrons_per_atom": 4.2, "centre_eV": -2.54, "lower_mark_eV": -5.8, "upper_mark_eV": -0.6}}, "shares_within_0.3_eV_of_the_valence_band_top_percent": {"As 4p": 58, "P 3p": 34, "Si 3p": 3, "the rest": 5}, "shares_within_0.3_eV_of_the_conduction_band_bottom_percent": {"Si 3p": 41, "As 4p": 7, "As 4s": 5, "P 3p": 5, "the rest": 42}, "shares_of_the_highest_filled_state_percent": {"As 4p": 51, "P 3p": 42, "Si 3p": 2, "the rest": 4}, "shares_of_the_lowest_empty_state_percent": {"Si 3p": 43, "As 4p": 6, "As 4s": 5, "P 3p": 4, "the rest": 41}}, "structure": {"cell": {"a": 8.232, "b": 8.231, "c": 6.595, "beta": 127.79}, "sites": [["Mg", "4a", 0, 0.1316, 0], ["Si", "4a", 0.0119, 0.3803, 0.4997], ["As", "4a", 0.152, 0.1431, 0.7497], ["P", "4a", 0.1127, 0.3967, 0.2502]], "relaxed_in": "r²SCAN", "starting_structure": "a calculated one from the Open Quantum Materials Database"}, "ground_state": {"method": "r²SCAN", "program": "our DFT code", "energy_above_hull_meV_per_atom": 2, "magnetic_order": "none"}, "notes_on_the_results": {"notes": ["Part of Si 3p lies far down, among the s bands, which pull its lower mark down to −10.7 eV, and can pull its centre too, which comes out at −5.05 eV, so neither is given as a value.", "The rest of the states lies in shells that aren't named, such as most elements' outer s, or in no orbital, as between the atoms. At the conduction-band bottom it is so large that the named shells are a poor description. Most metals' empty p shells aren't projected on, so their neighbours' counts and shares take in part of that weight."]}, "run_times": {"this_property": ["Our DFT code, r²SCAN single point with density of states (8 atoms, 5×5×5 k-mesh, 11×11×11 k-mesh for the density of states): 17 s on 16 vCPUs (AMD EPYC)."]}}